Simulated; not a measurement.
{"formula": "PdGe", "space_group": "Pnma", "property": "Seebeck coefficient against doping and temperature", "of": {"carriers": "holes"}, "method": {"name": "Boltzmann equation at a constant relaxation time, on r²SCAN's bands with spin–orbit coupling", "program": "The DFT code and BoltzTraP2 26.3.1", "known_error": "In our tests on six undoped semimetals at 300 K, it had the wrong sign in four, and missed the measured coefficients by 9 to 177 μV/K. In later tests with the DFT code on ScAs and WSi₂, whose bands overlap by over 1 eV, it had the right signs, and missed their small coefficients by up to 7 μV/K. Our only test on a doped crystal whose bands overlap by over 0.1 eV in r²SCAN was Cu₃SbSe₄, which is really a semiconductor, and there it missed measured coefficients by up to 340 μV/K."}, "notes": ["Each mass is that of one parabolic band with as many holes and the same conductivity or Seebeck coefficient. Those are of the holes alone, and count the undoped crystal's own among them.", "The values without an axis are for grains of all orientations side by side.", "While one sign of carrier conducts, the coefficient depends on how the relaxation time changes with energy, and not on its length. The second set of values has scattering in proportion to the density of states, which in doped crystals missed measurements by more, nearly always falling short, and sometimes had the wrong sign. Among undoped semimetals it had the measured sign in CoSi, NbP, NbAs, TaAs and ScAs, but on r²SCAN's bands not in Fe₂VAl.", "Doping only moves the Fermi level in the static crystal's bands, which is crude at 10²¹ per cm³. Phonon drag and polarons are left out, and whether the crystal can be so doped or so heated isn't calculated."], "caution": "Some of these results are doubtful; see the notes after them.", "structure": {"cell": {"a": 5.764, "b": 3.572, "c": 6.27}, "sites": [["Pd", "4c", 0.0032, 0.25, 0.191], ["Ge", "4c", 0.1853, 0.25, 0.5786]], "relaxed_in": "r²SCAN", "starting_structure": "a measured one from the Crystallography Open Database"}, "values": {"seebeck_coefficient_microvolt_per_K": null}, "ground_state": {"method": "r²SCAN", "program": "dft", "energy_above_hull_meV_per_atom": 0, "magnetic_order": "none"}, "notes_on_the_results": {"notes": ["The interpolation misses further points by about 17 meV, which is more than our check allows. So the figures are only a guide, and aren't counted as this crystal's values.", "The undoped crystal's own electrons and holes change the coefficient by 10 μV/K or more up to 10²¹ per cm³ at 300 K, up to 10²¹ at 600 K and up to 10²¹ at 900 K, and the second set's often at heavier doping and lower temperature too. Those values, of which some even have their sign reversed, hang on the overlap, and on giving electrons and holes the same relaxation time.", "The bands have an overlap of 2.25 eV, against an overlap of 1.99 eV without spin–orbit coupling. A narrow gap or an overlap can change much with the method, and these results with it.", "Within 0.3 eV of their top, the valence bands have maxima at a point near k = (0.4, 0, 0.17) (4 valleys). Here k is in the reciprocal axes of the conventional cell. Valleys with a barrier of under 15 meV between them count as one.", "BoltzTraP2 interpolated the bands from 835 k-points that symmetry leaves distinct, and misses further points in and around the overlap by about 17 meV.", "If the real crystal has a gap, even HSE06 may leave it too narrow or closed, since the structure was relaxed without one, which can move the bonds that set it.", "The undoped values hang on the overlap, and the coefficient above all on the assumption that electrons and holes have the same relaxation time. At 600 and 900 K the two sets disagree even in its sign, so the bands alone don't settle it.", "No doping that was calculated gives the coefficient the carriers' own sign, so they have no power factor."]}, "run_times": {"this_property": ["r²SCAN+SOC single point with band energies, 4 runs (8 atoms, 400 k-points): from 20 s (bands at 69 k-points) to 44 s (bands at 283 k-points) on 16 vCPUs (AMD EPYC), summing to 2.4 min.", "BoltzTraP2, band interpolation and Boltzmann transport (8 atoms, 9 bands, 835 irreducible k-points): 34 s on 4 vCPUs (Intel Xeon).", "BoltzTraP2, band interpolation and search for valleys (8 atoms, 9 bands, 835 irreducible k-points): 30 s on 4 vCPUs (Intel Xeon).", "Together these used 42 vCPU-minutes."]}}